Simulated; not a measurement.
{"formula": "Ca2NBr", "space_group": "R-3m", "property": "Seebeck coefficient against doping and temperature", "of": {"carriers": "holes"}, "method": {"name": "Boltzmann equation at a constant relaxation time, on HSE06's bands with spin–orbit coupling, as our own script fitted them to its levels and r²SCAN's", "program": "The DFT code and BoltzTraP2 26.3.1", "known_error": "In our only tests with gaps over 1 eV in r²SCAN, on three oxides and TiCoSb, whose gaps reach 2.2 eV, it fell short of all 14 measured coefficients, typically by a third."}, "notes": ["BoltzTraP2 interpolated the bands from 192 k-points that symmetry leaves distinct, and misses further points near the edges by about 1 meV.", "Each mass is that of one parabolic band with as many holes and the same conductivity or Seebeck coefficient.", "The values without an axis are for grains of all orientations side by side.", "While one sign of carrier conducts, the coefficient depends on how the relaxation time changes with energy, and not on its length. The second set of values has scattering in proportion to the density of states, which in doped crystals missed measurements by more, nearly always falling short, and sometimes had the wrong sign.", "Doping only moves the Fermi level in the static crystal's bands, which is crude at 10²¹ per cm³. Phonon drag and polarons are left out, and whether the crystal can be so doped or so heated isn't calculated.", "The remaining notes are on the crystal's structure and ground state.", "The gap in r²SCAN is typically 20 to 30% too narrow, by our tests."], "caution": "Some of these results are doubtful; see the notes after them.", "structure": {"cell": {"a": 3.701, "c": 20.581}, "sites": [["Ca", "6c", 0, 0, 0.2744], ["N", "3a", 0, 0, 0], ["Br", "3b", 0, 0, 0.5]], "relaxed_in": "r²SCAN", "starting_structure": "a calculated one from the Materials Project"}, "values": {"net_doping_per_cm3": [1e+18, 1e+19, 1e+20, 1e+21], "seebeck_coefficient_microvolt_per_K": {"300 K": [863, 665, 466, 268], "600 K": [908, 710, 512, 313], "900 K": [936, 738, 540, 341]}, "seebeck_coefficient_with_scattering_by_density_of_states_microvolt_per_K": {"300 K": [792, 594, 398, 221], "600 K": [932, 734, 536, 342], "900 K": [982, 784, 586, 389]}, "seebeck_coefficient_by_axis_microvolt_per_K": {"a": {"300 K": [866, 668, 470, 271], "600 K": [911, 713, 514, 315], "900 K": [939, 741, 542, 344]}, "c": {"300 K": [840, 641, 443, 246], "600 K": [884, 685, 487, 288], "900 K": [907, 709, 511, 312]}}, "conductivity_over_relaxation_time_1e18_per_ohm_m_s": {"300 K": [0.0051, 0.051, 0.51, 5.0], "600 K": [0.0036, 0.036, 0.36, 3.5], "900 K": [0.003, 0.03, 0.3, 3.0]}, "conductivity_over_relaxation_time_by_axis_1e18_per_ohm_m_s": {"a": {"300 K": [0.0068, 0.068, 0.67, 6.6], "600 K": [0.0049, 0.049, 0.49, 4.8], "900 K": [0.0041, 0.041, 0.41, 4.1]}, "c": {"300 K": [0.0018, 0.018, 0.18, 1.7], "600 K": [0.0011, 0.011, 0.11, 1.0], "900 K": [0.0008, 0.008, 0.08, 0.78]}}, "fermi_level_below_the_valence_band_top_eV": {"300 K": [-0.19, -0.13, -0.07, -0.01], "600 K": [-0.45, -0.33, -0.21, -0.09], "900 K": [-0.71, -0.53, -0.35, -0.17]}, "conductivity_mass_in_electron_masses": {"300 K": [5.5, 5.5, 5.5, 5.7], "600 K": [7.8, 7.8, 7.8, 8.0], "900 K": [9.3, 9.3, 9.3, 9.4]}, "seebeck_mass_in_electron_masses": {"300 K": [18, 18, 17, 17], "600 K": [12, 12, 12, 12], "900 K": [10, 10, 10, 10]}, "highest_power_factor_over_relaxation_time_1e10_W_per_m_K2_s": {"300 K": 36, "600 K": 34, "900 K": 35}, "doping_at_that_power_factor_per_cm3": {"300 K": 1e+21, "600 K": 1e+21, "900 K": 1e+21}, "seebeck_coefficient_at_that_power_factor_microvolt_per_K": {"300 K": 268, "600 K": 313, "900 K": 341}, "gap_of_these_bands_eV": 3.54}, "ground_state": {"method": "r²SCAN", "program": "dft", "energy_above_hull_meV_per_atom": 0, "magnetic_order": "none"}, "notes_on_the_results": {"notes": ["The holes are so heavy that they may hop rather than move in bands, which the calculation assumes.", "The bands are r²SCAN's, corrected by a fit to HSE06's own levels at 58 k-points. Near the edges the fit misses a point that is left out of it by about 2 meV, on average.", "The bands have a gap of 3.54 eV, against a gap of 2.80 eV in r²SCAN with spin–orbit coupling.", "Within 0.3 eV of their top, the valence bands have maxima at Γ (one valley), at the zone-boundary point k = (0, 0.5, 1) (3 valleys, 0.02 eV lower), at Γ (one valley, 0.03 eV lower) and at a point near k = (0.28, 0.36, 1) (2 valleys, 0.06 eV lower). Here k is in the reciprocal axes of the conventional cell. Valleys with a barrier of under 15 meV between them count as one.", "The highest power factor is sought among the dopings of 10¹⁷ to 10²¹ per cm³ that give the coefficient the carriers' own sign, and leave the Fermi level within 0.5 eV of the gap. At 300, 600 and 900 K it is still rising at one of those limits."]}, "run_times": {"this_property": ["r²SCAN+SOC single point with band energies, 6 runs (4 atoms, 108 k-points): from 9 s (bands at 3 k-points) to 22 s (bands at 104 k-points) on 4 vCPUs (Intel Xeon), summing to 94 s.", "Gaussian-process model of a hybrid's correction to the bands, 3 runs: 2 s each on 4 vCPUs (AMD EPYC), summing to 6 s.", "HSE06+SOC single point with band energies, 2 runs (4 atoms, 64 k-points, light settings): 49 s (bands at 28 k-points) and 53 s (bands at 20 k-points) on 16 vCPUs (Intel Xeon).", "BoltzTraP2, band interpolation and Boltzmann transport (4 atoms, 4 bands, 192 irreducible k-points): 7 s on 4 vCPUs (AMD EPYC).", "BoltzTraP2, band interpolation and search for valleys (4 atoms, 4 bands, 192 irreducible k-points): 4 s on 4 vCPUs (AMD EPYC).", "Together these used 35 vCPU-minutes."]}}